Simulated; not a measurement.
{"formula": "Ba2Pd6GaP", "space_group": "R-3m", "property": "Bader charges", "method": {"name": "r²SCAN, with Bader's analysis of the density", "program": "our DFT code", "known_error": "In our tests on over 100 crystals, our DFT code's and VASP's mean charges of an element differed by 0.01 e in the median, and by about 0.3 e at most, in perchlorates, where our DFT code's match a calculation with all the electrons."}, "notes": ["A Bader charge is not an oxidation state: in a salt it's usually smaller, and in an alloy it also counts how the atoms share the space.", "Our own script averages the atoms' charges, and gives any maximum of the density on a bond between two like atoms of a non-metal or metalloid to those atoms.", "Electrons between the atoms, as in an electride, count as an atom's unless the density has a maximum there."], "caution": "The crystal's structure or ground state is in some doubt; see the notes after the results.", "values": {"mean_charges_e": {"Ba": 1.33, "Pd": -0.46, "Ga": 0.37, "P": -0.28}, "mean_basin_volumes_Å3": {"Ba": 26.1, "Pd": 21.3, "Ga": 15.3, "P": 15.7}}, "structure": {"cell": {"a": 6.502, "c": 17.305}, "sites": [["Ba", "6c", 0, 0, 0.2835], ["Pd", "18h", 0.1409, 0.8591, 0.1134], ["Ga", "3a", 0, 0, 0], ["P", "3b", 0, 0, 0.5]], "relaxed_in": "r²SCAN", "starting_structure": "a calculated one from the Alexandria database"}, "ground_state": {"method": "r²SCAN", "program": "our DFT code", "energy_above_hull_meV_per_atom": 3, "magnetic_order": "none"}, "notes_on_the_results": {"notes": ["The remaining notes are on the crystal's structure and ground state.", "The ground state's bands, in r²SCAN, touch or overlap only slightly, and that functional can close a real gap."]}, "run_times": {"this_property": ["Our DFT code, r²SCAN single point with Bader charges (10 atoms, 432 k-points): 27 s on 4 vCPUs (AMD EPYC)."]}}